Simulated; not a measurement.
{"formula": "K2AuAsS4", "space_group": "P2_1/m", "property": "band gap", "method": {"name": "HSE06, without phonons or spin–orbit coupling, but for the values that name the coupling", "program": "dft", "known_error": "In our tests on 150 semiconductors to which it gave 1 to 4 eV, HSE06 missed the measured gap by 0.3 eV on average, and was up to about 1 eV too narrow in ionic ones."}, "notes": ["The change that spin–orbit coupling makes to the gap is from HSE06 made self-consistent with it.", "In our tests on 16 gaps under 4 eV, HSE06 with the coupling was 0.2 eV narrower than measured on average, and it can be 1 eV narrower in an ionic crystal.", "Coordinates of k are in the reciprocal axes of the conventional cell."], "structure": {"cell": {"a": 6.48, "b": 6.84, "c": 9.457, "beta": 91.64}, "sites": [["K", "2e", 0.1971, 0.25, 0.5352], ["K", "2e", 0.5486, 0.25, 0.1622], ["Au", "2a", 0, 0, 0], ["As", "2e", 0.7183, 0.25, 0.7195], ["S", "2e", 0.4368, 0.25, 0.8319], ["S", "2e", 0.6894, 0.25, 0.4935], ["S", "4f", 0.0985, 0.0159, 0.2349]], "relaxed_in": "r²SCAN+rVV10", "starting_structure": "a calculated one from the Materials Project"}, "values": {"band_gap_eV": 1.78, "gap_type": "direct", "valence_top_at": "zone-boundary point k = (0.5, 0, −0.5)", "conduction_bottom_at": "zone-boundary point k = (0.5, 0, −0.5)", "least_direct_gap_eV": 1.78, "band_gap_with_spin_orbit_eV": 1.73, "least_direct_gap_with_spin_orbit_eV": 1.73}, "ground_state": {"method": "r²SCAN+rVV10", "program": "dft", "energy_above_hull_meV_per_atom": 0, "band_gap_eV": 1.05, "band_gap_with_spin_orbit_eV": 1.0, "magnetic_order": "none"}, "run_times": {"this_property": ["HSE06 single point with band energies, 2 runs (16 atoms): 20 s (12 k-points, bands at 1 k-point) and 38 s (36 k-points, bands at 2 k-points) on 16 vCPUs (AMD EPYC).", "HSE06+SOC single point with band energies (16 atoms, 12 k-points, bands at 1 k-point): 72 s on 32 vCPUs (AMD EPYC).", "Together these used 54 vCPU-minutes."]}}